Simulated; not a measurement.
{"fragment": "AlH2Cl", "formula": "AlH2Cl", "face": "RuAl(100)", "about": "Part of a network of reactions for the thermal atomic layer deposition of RuAl on itself. The slab was cut from the crystal at rev-vdW-DF2's lattice (a = 2.993 Å), and is 8.8 Å thick, with its lowest 57% of atoms held and Al outermost. In rev-vdW-DF2 it had the lowest surface energy of 8 endings of 5 low-index faces that aren't polar, each in its smallest cell, at chemical potentials midway between those of the film's equilibria with its two neighbouring solids. In rev-vdW-DF2's tests of this slab with Cl, CO and an adatom, a finer k-mesh than the energies' moved an energy of adsorption by up to 0.02 eV (0.9%), a wider cell (where the site was the same) by 0.02 eV (0.9%), and more held layers by 0.02 eV (1.2%), where the percentages are of those energies' mean size.", "method": "Plane-wave PAW DFT. rev-vdW-DF2 made the structures and vibrations, from starts that learned potentials proposed, and r²SCAN+rVV10, optB88-vdW and RPBE are single points on those structures. optB88-vdW is close kin to rev-vdW-DF2, so their agreement shows little, and RPBE has no dispersion, so it binds large fragments too weakly. A star marks what is adsorbed. Each fragment is alone in its cell on a clean face, where a film that grows is crowded and rough. Energies are electronic, with no zero-point energy unless they say so. The slab is Al48Ru36, with its lowest 48 atoms held, in a cell of 1.07 nm² by 25 Å, with a dipole correction. Its k-mesh is 2×2 shifted for structures and 3×3 for energies, which are extrapolated from a Gaussian smearing of 0.2 eV. Each energy had a search for lower electronic states. rev-vdW-DF2's also tested for a magnet, and the other methods have spin only where it found one. Free molecules and solids were relaxed in rev-vdW-DF2 too, in cells and meshes of their own, and each method has one cutoff for them and the slab. Atoms count as bonded within 1.22 times the sum of their covalent radii plus 0.1 Å, and hollows of different stacking aren't told apart. Wavenumbers are with the slab held still, so by the reduced mass the stretch of a bond to one of its atoms is too low, by up to about half where that atom is much the lighter.", "search": "The learned potential PET-MAD relaxed 40 starts, which were made by docking it at random sites. It then tried 16 changes to the lowest. Another learned potential relaxed 96 more starts. DFT relaxed 3 of the proposed structures.", "known_errors": ["Against 9 binding energies of H, O and small molecules on Ru, Rh and Ir, derived from measurements, the mean absolute error was 0.33 eV (29% of the mean size) in rev-vdW-DF2, 0.49 (43%) in r²SCAN+rVV10, 0.33 (29%) in optB88-vdW and 0.29 (25%) in RPBE. In rev-vdW-DF2, all of them were too strong. RPBE's error is mostly that of NH₃ and two alkanes, which it binds too weakly or not at all. In rev-vdW-DF2, 7 differences between them of over 0.2 eV (0.61 on average) were 25% off, and 100% had the right sign. So rev-vdW-DF2 missed our pass mark (0.2 eV and 25%, with differences under 50% off and 85% right in sign). Trends between faces are barely tested. No measured case had a halogen, a precursor or a large ligand, or was on Mo or a compound.", "In all 26 whole reactions that were checked against tabulated enthalpies (of metal halides, carbonyls and RuO₄), all four methods put the way from the gaseous precursor to the film too far uphill, by a mean 1.6 to 1.9 eV a molecule (47% to 57% of the mean size). Their spread doesn't show this error, and how it's shared among the steps is unknown.", "A random 75 early fragments were searched again, about three times as hard and from another seed. In rev-vdW-DF2 that found a state over 0.1 eV lower (3% of a mean formation energy) in 6 of them, by at most 0.8 eV. The larger ones among them had had about 50 to 65 starts on PET-MAD, where later ones have 112."], "first_starts_that_became_something_else_on_PET-MAD": {"AlHCl* + H*": 5, "AlH2* + Cl*": 1}, "adsorption_energy_eV": {"reaction": "AlH2Cl(g) → AlH2Cl*", "rev-vdW-DF2": -2.43, "r²SCAN+rVV10": -2.7, "optB88-vdW": -2.41, "RPBE": -1.94, "range": "0.76 eV, 32% of their mean size (0.29 eV without RPBE)", "signs": "agree"}, "formation_energy_eV": {"reaction": "Al(solid) + HCl(g) + 0.5 H2(g) → AlH2Cl*", "rev-vdW-DF2": -2.61, "r²SCAN+rVV10": -2.8, "optB88-vdW": -2.8, "RPBE": -2.14, "range": "0.66 eV, 26% of their mean size (0.19 eV without RPBE)", "signs": "agree"}, "desorption": {"about": "Whole, by detailed balance with an ideal gas, assuming that every collision sticks with no barrier, on 15 sites a nm². It may react sooner. The adsorbate's atoms vibrate harmonically on a rigid slab, with imaginary modes and those under 50 cm⁻¹ raised to that, which understates the entropy of what is loosely bound.", "°C": [200, 300, 400], "rev-vdW-DF2_zero_point_change_on_adsorbing_eV": 0.09, "free_energy_of_adsorption_at_10_Pa_eV": {"rev-vdW-DF2": [-1.09, -0.82, -0.56], "r²SCAN+rVV10": [-1.36, -1.09, -0.83], "optB88-vdW": [-1.07, -0.8, -0.54], "RPBE": [-0.6, -0.33, -0.07]}, "log10_rate_constant_per_s": {"rev-vdW-DF2": [-7.6, -3.3, -0.3], "r²SCAN+rVV10": [-10.5, -5.6, -2.3], "optB88-vdW": [-7.4, -3.1, -0.1], "RPBE": [-2.3, 1.1, 3.4], "range": [8.2, 6.7, 5.7], "range_without_RPBE": [3.1, 2.5, 2.2]}}, "in_rev-vdW-DF2": {"bonded": "Al to 4 Al and 1 Ru; H to 1 Al (×2)", "bonds_to_the_slab_Å": {"Al1–Ru(s)": [2.55], "Al1–Al(s)": [2.56, 2.56, 2.93, 2.94], "H3–Al(s)": [1.81], "H4–Al(s)": [1.8]}, "own_bonds_Å": {"Al1–Cl2": 2.15, "Al1–H3": 1.73, "Al1–H4": 1.73}, "bader_charge_e": -0.43, "bader_charges_e": {"Al1": 2.08, "Cl2": -0.83, "H3": -0.84, "H4": -0.84}, "work_function_eV": {"clean": 3.36, "with_it": 4.04}, "d_band_centre_of_the_bonded_atoms_when_clean_eV": -1.24, "largest_move_of_a_slab_atom_Å": 0.34, "wavenumbers_cm-1": "36 61 171 233 268 494 601 683 1078 1214 1355 1356", "poses_and_their_eV_above_it_on_the_structures_mesh": [["Al to 4 Al and 1 Ru; H to 1 Al (×2)", 0.0], ["Al to 4 Al and 1 Ru; Cl to 1 Al; H to 1 Al (×2)", 0.24]], "structure_Å": "Al1 0.00 0.00 1.62; Cl2 1.27 -0.81 3.15; H3 -1.64 -0.47 1.90; H4 -0.21 1.69 1.90; Ru(s) 0.24 -0.16 -0.92; Al(s) 0.70 -2.36 0.01; Al(s) -0.19 2.08 0.13; Al(s) 2.44 0.26 0.01; Al(s) -1.99 -0.63 0.13"}, "run_times": ["a search for a fragment's poses with the learned potential PET-MAD (88 atoms): 103 s on 16 vCPUs (AMD EPYC).", "relaxations with a learned potential, and not DFT (88 atoms): 21 s on one shared H100.", "rev-vdW-DF2 relaxation of a slab, 4 runs (84 to 88 atoms): 28 to 120 s each on 16 vCPUs (AMD EPYC).", "rev-vdW-DF2 single point on a slab, with a search for lower electronic states, 3 runs (84 to 88 atoms): 19 to 194 s each on 16 vCPUs (AMD EPYC).", "r²SCAN+rVV10 single point on a slab, with a search for lower electronic states, 2 runs (84 to 88 atoms): 89 to 100 s each on 16 vCPUs (AMD EPYC).", "optB88-vdW single point on a slab, with a search for lower electronic states, 2 runs (84 to 88 atoms): 34 to 42 s each on 16 vCPUs (AMD EPYC).", "RPBE single point on a slab, with a search for lower electronic states, 2 runs (84 to 88 atoms): 21 to 34 s each on 16 vCPUs (AMD EPYC).", "rev-vdW-DF2 force constants of an adsorbate by finite differences in the DFT code (88 atoms): 246 s on 16 vCPUs (AMD EPYC)."]}